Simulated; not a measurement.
{"formula": "Mg4Zn2In5", "space_group": "P2/m", "property": "Bader charges", "method": {"name": "r²SCAN, with Bader's analysis of the density", "program": "our DFT code", "known_error": "In our tests on over 100 crystals, our DFT code's and VASP's mean charges of an element differed by 0.01 e in the median, and by about 0.3 e at most, in perchlorates, where our DFT code's match a calculation with all the electrons."}, "notes": ["Sites are numbered by element in the order of the structure's list, and are given only where an element's atoms differ by 0.05 e or more.", "A Bader charge is not an oxidation state: in a salt it's usually smaller, and in an alloy it also counts how the atoms share the space.", "Our own script averages the atoms' charges, and gives any maximum of the density on a bond between two like atoms of a non-metal or metalloid to those atoms.", "Electrons between the atoms, as in an electride, count as an atom's unless the density has a maximum there."], "values": {"mean_charges_e": {"Mg": 1.51, "Zn": -1.09, "In": -0.77}, "charges_of_unlike_sites_e": {"In1": -0.67, "In2": -0.77, "In3": -0.83}, "mean_basin_volumes_Å3": {"Mg": 7.2, "Zn": 25.2, "In": 31.6}}, "structure": {"cell": {"a": 7.75, "b": 3.246, "c": 9.449, "beta": 93.37}, "sites": [["Mg", "2m", 0.2625, 0, 0.5753], ["Mg", "2m", 0.3037, 0, 0.1374], ["Zn", "2n", 0.4279, 0.5, 0.3747], ["In", "1b", 0, 0.5, 0], ["In", "2n", 0.0536, 0.5, 0.3302], ["In", "2n", 0.3507, 0.5, 0.856]], "relaxed_in": "r²SCAN", "starting_structure": "a calculated one from the Alexandria database"}, "ground_state": {"method": "r²SCAN", "program": "our DFT code", "energy_above_hull_meV_per_atom": 33, "magnetic_order": "none"}, "run_times": {"this_property": ["Our DFT code, r²SCAN single point with Bader charges (11 atoms, 400 k-points): 16 s on 16 vCPUs (AMD EPYC)."]}}